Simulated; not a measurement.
{"material": "amorphous Lu₀.₆Ga₀.₄O₁.₅ on 4H-SiC", "family": "amorphous insulators on GaN and silicon carbide", "design": {"channel": "4H-SiC", "host": "Lu", "guest": "Ga", "share": 0.4, "nitrogen": 0}, "what": "one cell of amorphous Lu₀.₆Ga₀.₄O₁.₅", "formula": "Ga17Lu25O63", "method": "Quenched from the melt with the learned potential PET-MAD, which also gave the vibrations, and relaxed with its cell in r²SCAN (our DFT code). The gap with vibrations is from one snapshot, so its difference from the gap at rest is noisy. A gap is at Γ. It passes over one filled level for every 20 anions, and up to as many empty ones that are spread over fewer than ten atoms. The optical permittivity is from r²SCAN in VASP.", "check_against_measurements": {"summary": "Barriers for holes were compared with 18 photoemission values from three groups, mostly of simple oxides on GaN. A change of insulator within one group's values was 0.63 eV off, against 1.03 eV for predicting no change, but among the metal oxides alone it was hardly better than predicting no change. Barriers for electrons failed the same check (1.6 eV off, no better than no change), and oxynitrides, the interface's own dipole and the other properties are unchecked.", "properties": {"barrier for holes": {"bar": "missed, with an error in a change of 0.63 eV, where 0.5 was allowed and predicting no change gives 1.03", "least_change_taken_as_resolved": "0.65 eV"}}, "failed": {"barrier for electrons": "an error in a change of 1.63 eV, against a bar of 0.50 and 1.60 for predicting no change"}}, "known_limit": "Against 12 measured cases on GaN and SiC, ten of this method's conduction edges were within about 0.8 eV, as often high as low. MgO's was about 3 eV too low, and that of an oxide of Al and Ti 1.5 eV too high. So a change in the barrier for electrons between insulators was no better than predicting none.", "caveats": ["By our own rule, a cell is partly crystallised if its cations' strongest Bragg peak is over half a perfect crystal's. Glassy ones have 0.15 to 0.4 of it, and some lie between.", "The hybrid's gaps of these glasses can miss those of real films by about 2 eV either way. Silica's is 9.9 eV against a measured 8.9 (Afanas'ev and Stesmans, 2000), and MgO's barriers on GaN are 2.3 eV for holes and 0.1 for electrons, against a measured 1.2 and 2.8 (Supardan and colleagues, 2019)."], "quench_ps": 15.3, "partly_crystallised": false, "density_g_cm3": 8.078, "optical_permittivity_zz": 3.699, "gap_ev": {"r2scan": 3.168, "hse06": 4.325, "dielectric_dependent_pbe0": 5.259, "dielectric_dependent_pbe0_with_vibrations": 5.04}, "cations": {"Ga": {"anions_around": 4.294, "median_bond_angstrom": 1.871}, "Lu": {"anions_around": 6.52, "median_bond_angstrom": 2.261}}, "largest_force_left_ev_angstrom": 0.043, "structure_from_learned_potential": {"lattice_angstrom": [[11.065, 0.0, 0.0], [0.0, 11.065, 0.0], [0.0, 0.0, 11.065]], "sites_fractional": [["O", 0.1746, 0.9254, 0.3616], ["Ga", 0.1795, 0.7867, 0.2667], ["Lu", 0.754, 0.6007, 0.0498], ["Lu", 0.8219, 0.1257, 0.3639], ["Ga", 0.8514, 0.9811, 0.8848], ["Ga", 0.0165, 0.218, 0.9264], ["O", 0.5776, 0.6639, 0.9578], ["O", 0.9209, 0.9938, 0.4889], ["O", 0.4443, 0.5065, 0.2029], ["O", 0.8438, 0.775, 0.3652], ["O", 0.8162, 0.0252, 0.0549], ["O", 0.556, 0.7898, 0.265], ["Lu", 0.8818, 0.7373, 0.7753], ["Lu", 0.4734, 0.0862, 0.864], ["O", 0.4411, 0.9913, 0.1994], ["Lu", 0.0779, 0.3269, 0.6631], ["Ga", 0.8535, 0.8467, 0.5133], ["Lu", 0.278, 0.3749, 0.8505], ["Ga", 0.5914, 0.7374, 0.6163], ["Ga", 0.4437, 0.8963, 0.3348], ["O", 0.0517, 0.7866, 0.8586], ["O", 0.2196, 0.7789, 0.6582], ["O", 0.24, 0.2345, 0.7119], ["O", 0.2153, 0.5075, 0.7088], ["O", 0.317, 0.7501, 0.1813], ["Ga", 0.7016, 0.7173, 0.3065], ["Lu", 0.5857, 0.3019, 0.5909], ["O", 0.9423, 0.2294, 0.7653], ["O", 0.6851, 0.4385, 0.9643], ["Lu", 0.3811, 0.6037, 0.0477], ["O", 0.7418, 0.5575, 0.2482], ["O", 0.1465, 0.4145, 0.5015], ["Lu", 0.6531, 0.9312, 0.1345], ["O", 0.7407, 0.0957, 0.826], ["O", 0.0782, 0.3695, 0.8748], ["Lu", 0.5788, 0.5113, 0.816], ["O", 0.9727, 0.5332, 0.1202], ["Lu", 0.5083, 0.1528, 0.3038], ["Lu", 0.3419, 0.8972, 0.0423], ["O", 0.1208, 0.6901, 0.3913], ["O", 0.9953, 0.0892, 0.2824], ["O", 0.8491, 0.3009, 0.2949], ["O", 0.8923, 0.5982, 0.9101], ["Lu", 0.3219, 0.1406, 0.5688], ["Lu", 0.0189, 0.3378, 0.3757], ["O", 0.7012, 0.651, 0.7125], ["O", 0.3191, 0.7388, 0.9218], ["O", 0.6727, 0.0425, 0.2861], ["O", 0.4333, 0.4572, 0.9382], ["Lu", 0.7911, 0.5309, 0.569], ["Lu", 0.0858, 0.5879, 0.5632], ["O", 0.1481, 0.4165, 0.2564], ["O", 0.702, 0.1428, 0.533], ["O", 0.3526, 0.2136, 0.9563], ["Lu", 0.4531, 0.6295, 0.3498], ["Ga", 0.6003, 0.8088, 0.8798], ["O", 0.4679, 0.0108, 0.4568], ["Ga", 0.2254, 0.8514, 0.5074], ["Lu", 0.0157, 0.9894, 0.1233], ["O", 0.3649, 0.2491, 0.2014], ["O", 0.6195, 0.6624, 0.4635], ["O", 0.4416, 0.2562, 0.4603], ["Lu", 0.0685, 0.6558, 0.9916], ["O", 0.3121, 0.9607, 0.8401], ["O", 0.4483, 0.6486, 0.687], ["O", 0.1995, 0.1904, 0.4178], ["O", 0.1736, 0.001, 0.5806], ["O", 0.4542, 0.3964, 0.7038], ["O", 0.5862, 0.174, 0.0099], ["O", 0.9517, 0.488, 0.6768], ["Ga", 0.7188, 0.4001, 0.3076], ["Lu", 0.1238, 0.9414, 0.7742], ["Ga", 0.0989, 0.4167, 0.1002], ["Lu", 0.8618, 0.4102, 0.8428], ["O", 0.3683, 0.5127, 0.4667], ["O", 0.935, 0.5123, 0.4287], ["O", 0.528, 0.9271, 0.9768], ["O", 0.3637, 0.7878, 0.4333], ["O", 0.7135, 0.4015, 0.7112], ["O", 0.0559, 0.7881, 0.1494], ["O", 0.6776, 0.4129, 0.467], ["O", 0.6908, 0.8813, 0.572], ["O", 0.2058, 0.0181, 0.0987], ["Ga", 0.0831, 0.0641, 0.4299], ["Ga", 0.3605, 0.515, 0.6294], ["Ga", 0.3562, 0.7839, 0.7648], ["Lu", 0.507, 0.3406, 0.0778], ["O", 0.2065, 0.519, 0.0167], ["O", 0.6072, 0.3029, 0.2366], ["O", 0.9212, 0.9412, 0.7305], ["O", 0.5017, 0.1187, 0.6752], ["O", 0.0195, 0.045, 0.9264], ["O", 0.9226, 0.7159, 0.5892], ["Ga", 0.7461, 0.1726, 0.9829], ["Ga", 0.592, 0.0182, 0.5712], ["O", 0.7581, 0.7701, 0.1457], ["O", 0.9712, 0.2138, 0.5214], ["Ga", 0.2608, 0.1754, 0.0947], ["Lu", 0.8587, 0.1092, 0.65], ["Lu", 0.2982, 0.3611, 0.363], ["Lu", 0.9566, 0.6353, 0.2871], ["O", 0.1098, 0.2481, 0.0742], ["O", 0.8711, 0.2757, 0.9923], ["O", 0.5189, 0.8532, 0.736], ["O", 0.7629, 0.8363, 0.8934]]}, "structure_after_r2scan": {"lattice_angstrom": [[10.816, 0.001, 0.256], [0.001, 11.284, -0.222], [0.256, -0.222, 11.072]], "sites_fractional": [["O", 0.1876, 0.9093, 0.3761], ["Ga", 0.1889, 0.7756, 0.2742], ["Lu", 0.7614, 0.6027, 0.0557], ["Lu", 0.8234, 0.1263, 0.3572], ["Ga", 0.8448, 0.9773, 0.8723], ["Ga", 0.0091, 0.2239, 0.9281], ["O", 0.5683, 0.6684, 0.9655], ["O", 0.9333, 0.9977, 0.4846], ["O", 0.428, 0.5036, 0.2127], ["O", 0.868, 0.7682, 0.3697], ["O", 0.8119, 0.0203, 0.0427], ["O", 0.5735, 0.7979, 0.2798], ["Lu", 0.8866, 0.7318, 0.778], ["Lu", 0.4744, 0.0763, 0.8607], ["O", 0.4394, 0.9839, 0.2041], ["Lu", 0.07, 0.3338, 0.6595], ["Ga", 0.8694, 0.8499, 0.5184], ["Lu", 0.2764, 0.3737, 0.8479], ["Ga", 0.5962, 0.7446, 0.6194], ["Ga", 0.4441, 0.8969, 0.3398], ["O", 0.0307, 0.8172, 0.897], ["O", 0.2107, 0.7693, 0.6691], ["O", 0.23, 0.2419, 0.706], ["O", 0.2078, 0.5092, 0.7117], ["O", 0.3407, 0.7512, 0.196], ["Ga", 0.7209, 0.7249, 0.3117], ["Lu", 0.581, 0.3014, 0.5868], ["O", 0.9361, 0.234, 0.7668], ["O", 0.6827, 0.4493, 0.9646], ["Lu", 0.381, 0.6021, 0.0544], ["O", 0.7338, 0.5591, 0.2512], ["O", 0.1564, 0.4087, 0.4957], ["Lu", 0.6534, 0.9241, 0.1344], ["O", 0.7296, 0.0892, 0.8227], ["O", 0.0692, 0.3751, 0.8826], ["Lu", 0.5748, 0.5163, 0.8162], ["O", 0.9675, 0.5385, 0.1118], ["Lu", 0.5019, 0.156, 0.2919], ["Lu", 0.338, 0.8926, 0.0522], ["O", 0.1356, 0.6732, 0.3889], ["O", 0.9863, 0.0549, 0.2598], ["O", 0.8529, 0.2977, 0.2903], ["O", 0.8973, 0.5998, 0.9068], ["Lu", 0.3114, 0.1484, 0.5578], ["Lu", 0.0241, 0.3299, 0.3762], ["O", 0.7011, 0.6578, 0.7163], ["O", 0.2959, 0.7289, 0.9344], ["O", 0.6737, 0.0544, 0.2727], ["O", 0.4333, 0.4531, 0.9404], ["Lu", 0.788, 0.5291, 0.5691], ["Lu", 0.093, 0.5861, 0.5629], ["O", 0.1395, 0.4319, 0.2531], ["O", 0.7019, 0.142, 0.5304], ["O", 0.3439, 0.21, 0.9423], ["Lu", 0.4699, 0.6346, 0.3535], ["Ga", 0.5956, 0.804, 0.8805], ["O", 0.4675, 0.0215, 0.4514], ["Ga", 0.2407, 0.8526, 0.5276], ["Lu", 0.0101, 0.9594, 0.0926], ["O", 0.3587, 0.2495, 0.1917], ["O", 0.6336, 0.6631, 0.4705], ["O", 0.4341, 0.2656, 0.4502], ["Lu", 0.0795, 0.6576, 0.984], ["O", 0.312, 0.945, 0.8522], ["O", 0.4469, 0.6475, 0.7004], ["O", 0.1813, 0.1742, 0.4083], ["O", 0.2012, 0.9957, 0.603], ["O", 0.4478, 0.402, 0.7022], ["O", 0.5754, 0.1713, 0.0116], ["O", 0.9494, 0.4964, 0.6788], ["Ga", 0.7205, 0.3997, 0.3039], ["Lu", 0.1256, 0.9477, 0.7821], ["Ga", 0.093, 0.4197, 0.0946], ["Lu", 0.8545, 0.411, 0.8453], ["O", 0.3723, 0.528, 0.4702], ["O", 0.9378, 0.5054, 0.4323], ["O", 0.5263, 0.9252, 0.9812], ["O", 0.3831, 0.7906, 0.4526], ["O", 0.7079, 0.404, 0.7088], ["O", 0.081, 0.7778, 0.1486], ["O", 0.6747, 0.4118, 0.4652], ["O", 0.6937, 0.8871, 0.5671], ["O", 0.2008, 0.0205, 0.0942], ["Ga", 0.084, 0.0422, 0.3933], ["Ga", 0.3595, 0.5202, 0.6326], ["Ga", 0.3473, 0.7783, 0.7776], ["Lu", 0.5084, 0.3425, 0.0734], ["O", 0.2094, 0.5156, 0.0167], ["O", 0.6036, 0.3102, 0.2315], ["O", 0.9237, 0.9396, 0.7202], ["O", 0.4932, 0.1206, 0.6728], ["O", 0.0194, 0.0586, 0.9175], ["O", 0.9338, 0.72, 0.5897], ["Ga", 0.7399, 0.1639, 0.9834], ["Ga", 0.5896, 0.0209, 0.5648], ["O", 0.7747, 0.7736, 0.1479], ["O", 0.9502, 0.2324, 0.5243], ["Ga", 0.2519, 0.1763, 0.0851], ["Lu", 0.8587, 0.1126, 0.6466], ["Lu", 0.3085, 0.3865, 0.3479], ["Lu", 0.9752, 0.6161, 0.2917], ["O", 0.1023, 0.2545, 0.0743], ["O", 0.8551, 0.2769, 0.9932], ["O", 0.5164, 0.8511, 0.7418], ["O", 0.759, 0.8346, 0.8901]]}, "run_times": ["r²SCAN and HSE06 on the channel's crystal in our DFT code (8 atoms): 8 s on 16 vCPUs (Intel Xeon).", "melt, quench and vibrations of the glass with PET-MAD, 6 runs (105 atoms): 1,722 to 3,261 s each on 4 vCPUs (AMD EPYC).", "r²SCAN relaxation of the glass in our DFT code, 6 runs (105 atoms): 235 to 914 s each on 16 vCPUs (Intel Xeon).", "levels of the glass in our DFT code, once with HSE06 and twice with dielectric-dependent PBE0, 6 runs (105 atoms): 415 to 1,125 s each on 16 vCPUs (AMD EPYC, Intel Xeon).", "melt and quench of the insulator on the channel with PET-MAD, 10 runs (280 atoms): 706 to 1,774 s each on 16 vCPUs (AMD EPYC, Intel Xeon).", "r²SCAN relaxation of the stack in our DFT code, 10 runs (376 atoms): 276 to 804 s each on 16 vCPUs (Intel Xeon)."]}